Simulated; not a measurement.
{"formula": "Mn2Au3", "space_group": "C2/m", "property": "electric field gradients and quadrupole couplings", "method": {"name": "r²SCAN", "program": "dft", "known_error": "These runs use the DFT code's usual PAW data, as the ground state did."}, "notes": ["The gradients are for atoms at rest. Vzz is the tensor's principal value of largest size. A coupling is the size of eQVzz/h, for the isotope's tabulated quadrupole moment Q (Stone, IAEA, INDC(NDS)-0833, 2021). A site's number counts its element's sites in the structure's order.", "Spin–orbit coupling is left out, which can move the gradients at and beside Au. In our tests it moved some heavy elements' by next to nothing, and Bi's in Bi₂Se₃ by over half.", "The gradients are those of the magnetic state, whose order, uneven filling of the orbitals or slight distortion can give a site a gradient or an asymmetry that the structure's symmetry forbids. Where it makes a site's atoms differ, the largest is given. An NQR line leaves out the hyperfine field of that order, which would split it.", "The remaining notes are on the crystal's structure and ground state.", "r²SCAN can give a metal moments that are too large, or that the real one lacks, and can choose the wrong order.", "r²SCAN's large moments on Mn made several metals' volumes over 5% too large in our tests."], "caution": "Some of these results are doubtful; see the notes after them.", "structure": {"cell": {"a": 9.04, "b": 3.937, "c": 6.364, "beta": 133.37}, "sites": [["Mn", "4i", 0.4061, 0, 0.2041], ["Au", "2a", 0, 0, 0], ["Au", "4i", 0.199, 0, 0.6126]], "relaxed_in": "r²SCAN", "starting_structure": "a calculated one from the Alexandria database"}, "values": {"sites": {"Mn": {"Vzz_1e21_V_per_m2": 1.24, "asymmetry": 0.15, "isotope": "55Mn", "quadrupole_coupling_size_MHz": 9.86, "highest_NQR_line_MHz": 2.95}, "Au1": {"Vzz_1e21_V_per_m2": 8.43, "asymmetry": 0.8, "Vzz_axis": "at 46° to its shortest bond (to Mn)", "isotope": "197Au", "quadrupole_coupling_size_MHz": 111, "highest_NQR_line_MHz": 61.3}, "Au2": {"Vzz_1e21_V_per_m2": -5.86, "asymmetry": 0.18, "Vzz_axis": "at 74° to its shortest bond (to Mn)", "isotope": "197Au", "quadrupole_coupling_size_MHz": 77.6, "highest_NQR_line_MHz": 39.0}}}, "ground_state": {"method": "r²SCAN", "program": "dft", "energy_above_hull_meV_per_atom": 11, "magnetic_order": "antiferromagnetic"}, "notes_on_the_results": {"notes": ["By Löwdin's projections in the DFT code, Au1's d orbitals hold 9.72 electrons, and dxy + dx²−y² − (dxz + dyz)/2 − dz² is 0.00, with z along the axis of Vzz; Au2's d orbitals hold 9.71 electrons, and dxy + dx²−y² − (dxz + dyz)/2 − dz² is 0.00, with z along the axis of Vzz. These counts move charge from anions to cations, so they compare only between sites with like neighbours, and to about 0.03 electron. A positive imbalance makes Vzz more positive, but uneven p orbitals, which aren't counted, often outweigh it.", "The gradient at Au1 and Au2 is less sure than the known error says. Those of linear gold(I) were 11 to 38% too small, and those of square-planar gold(III) up to 1.9 mm/s off, most of all where the measured one is near zero.", "At Mn, a coarser mesh of k-points may change the gradient by up to a quarter, or by 0.04 × 10²¹ V/m² where it is small.", "The remaining notes are on the crystal's structure and ground state.", "The crystal lies 11 meV per atom above another structure of this formula, one from Alexandria in space group I4/mmm."]}, "run_times": {"this_property": ["r²SCAN single point with electric field gradients (5 atoms, 4,860 k-points, spin-polarised): 2.0 min on 16 vCPUs (Intel Xeon).", "r²SCAN single point with electric field gradients on a coarser k-mesh as a check (5 atoms, 2,376 k-points, spin-polarised): 2.1 min on 16 vCPUs (Intel Xeon).", "r²SCAN single point (5 atoms, 1,176 k-points, spin-polarised): 63 s on 16 vCPUs (Intel Xeon).", "Together these used 83 vCPU-minutes."]}}